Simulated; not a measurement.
{"material": "amorphous Ti₆₇Nb₁₇Ga₉Zr₇ oxide", "family": "optical oxide films and glasses", "design": {"base": "Ti", "second": "Nb", "second_percent": 17, "third": "Ga", "third_percent": 9, "fourth": "Zr", "fourth_percent": 7}, "nominal_atomic_percent": {"Ga": 2.96, "Nb": 5.59, "O": 67.11, "Ti": 22.04, "Zr": 2.3}, "method": "One cell of this glass, which learned potentials quenched from the melt and DFT then relaxed. One cell's values scatter about the glass's. Springs kept the hot anions from pairing. So fast a quench leaves more disorder than a real glass has, and the composition may really crystallise or unmix. VASP then calculated the cells in r²SCAN+rVV10 at one k-point, without spin. A cell counts as relaxed if no force is over 0.15 eV/Å. A learned potential proposes how the ions follow a strain or a field, and directions in which it slides are pinned. That can leave one cell's modulus a fifth too high. The moduli are Voigt's averages, an upper bound. Neighbours are counted within 1.32 times the cation's usual distance to its three nearest anions, and their means are over the cations. The mean bond length averages each kind of bond's median. The formation energy is from the elements' crystals and molecules, whose runs had their own cutoff and k-meshes, with no correction. The electrons' responses are plain r²SCAN's. The spectrum is of independent electrons on a finer mesh, with the empty bands raised by HSE06's shift. Tauc's line is fitted where α is 30,000 to 200,000 per cm, and no gap is given where it ends well below the cells' lowest transitions. The index is at 633 nm, from ε∞ in a finite field, with that spectrum's dispersion.", "check_against_measurements": {"summary": "Against measurements on dense films and bulk glasses of oxides and oxynitrides, this method's mean error, and its root-mean-square error in a change, were: density 1% low and 5% (45 cases); Young's modulus 18% low and 21% (29 cases); index 1% high and 3% (34 cases); dielectric constant κ 3% low and 37% (76 cases); Tauc gap 13% low and 23% (31 cases, and 1 with no value). Over amorphous materials of all sorts, they were 1% high and 2% for 50 bond lengths, and 1% high and 13% for 53 coordination numbers. No formation energy or thermal conductivity was compared.", "properties": {"density": {"bar": "met", "least_change_taken_as_resolved": "12%"}, "Young's modulus": {"bar": "missed, with an error in a change of 21% (23% among films), against a bar of 11% and 64% for predicting no change", "least_change_taken_as_resolved": "26%"}, "refractive index": {"bar": "missed, with an error in a change of 4.1% among films, against a bar of 3.5% and 19% for predicting no change", "least_change_taken_as_resolved": "7%"}, "dielectric constant κ": {"bar": "missed, with an error in a change of 37% (45% among films), against a bar of 15% and 90% for predicting no change", "least_change_taken_as_resolved": "57%"}, "Tauc gap": {"bar": "missed, with an error in a change of 23%, against a bar of 9% and 39% for predicting no change", "least_change_taken_as_resolved": "26%"}, "mean bond length": {"bar": "missed, with an error in a change of 2.7% among films, against a bar of 2% and 22% for predicting no change", "least_change_taken_as_resolved": "4%"}, "mean coordination number": {"bar": "missed, with an error in a change of 13% (15% among films), against a bar of 10% and 69% for predicting no change", "least_change_taken_as_resolved": "17%"}}}, "atoms_in_the_cell": {"Ga": 4, "Nb": 6, "O": 69, "Ti": 22, "Zr": 2}, "density_g_per_cm3": 4.165, "youngs_modulus_gpa": 116.001, "mean_coordination": 5.529, "mean_bond_length_angstrom": 1.95, "formation_energy_ev_per_atom": -3.093, "static_dielectric_constant": 27.684, "refractive_index": 2.282, "tauc_gap_ev": 4.065, "bulk_modulus_gpa": 91.646, "shear_modulus_gpa": 44.995, "electronic_dielectric_constant": 4.92, "hse06_gap_between_levels_at_gamma_ev": 3.964, "failures": [], "structure_from_the_learned_potential": {"cubic_cell_side_angstrom": 10.818, "positions_angstrom": {"Ga": [[0.592, 3.759, 2.249], [5.543, 1.039, 8.867], [0.22, 1.099, 0.664], [4.946, 9.275, 1.721]], "Nb": [[3.455, 9.529, 7.587], [7.186, 2.706, 7.054], [3.206, 1.728, 0.575], [6.405, 8.542, 9.74], [1.291, 9.161, 1.827], [9.481, 1.024, 4.842]], "O": [[10.164, 1.175, 9.747], [5.283, 7.996, 0.372], [6.886, 9.948, 1.761], [6.177, 7.029, 8.516], [8.561, 8.313, 2.56], [10.818, 4.139, 9.173], [10.737, 2.124, 2.099], [9.19, 2.693, 4.1], [1.498, 2.405, 10.709], [6.093, 0.196, 4.055], [3.069, 7.339, 4.621], [3.979, 8.466, 9.082], [0.901, 6.474, 4.935], [10.363, 9.102, 8.426], [2.158, 6.188, 9.557], [6.751, 2.217, 2.146], [7.265, 4.585, 3.334], [0.323, 6.083, 7.529], [1.902, 8.055, 7.24], [10.222, 4.834, 3.147], [8.326, 0.584, 0.397], [10.117, 6.684, 9.835], [7.38, 9.136, 7.938], [3.138, 8.717, 1.506], [7.319, 4.194, 5.836], [6.464, 2.137, 10.327], [8.592, 7.119, 7.012], [0.088, 2.199, 7.227], [5.523, 8.535, 3.357], [0.29, 7.527, 2.052], [2.353, 3.649, 8.273], [0.573, 4.808, 0.671], [1.361, 9.475, 3.622], [7.824, 1.501, 5.834], [2.261, 4.329, 2.856], [3.386, 3.853, 0.041], [4.79, 10.744, 7.58], [8.984, 6.418, 4.41], [8.696, 5.727, 1.256], [6.225, 6.444, 5.384], [8.341, 3.388, 8.344], [10.454, 10.081, 1.128], [9.923, 4.528, 6.018], [4.932, 8.355, 6.324], [8.094, 8.496, 10.561], [10.467, 8.4, 5.804], [5.312, 2.681, 7.588], [3.012, 1.705, 6.14], [7.438, 1.104, 8.36], [7.572, 8.935, 5.426], [4.757, 0.338, 1.474], [1.783, 4.005, 5.916], [5.844, 4.753, 1.043], [8.611, 3.525, 0.131], [3.376, 0.892, 3.559], [5.318, 2.867, 4.523], [4.172, 2.711, 1.965], [9.666, 10.764, 6.593], [1.94, 0.244, 1.052], [0.542, 1.034, 4.757], [1.521, 8.403, 10.42], [3.391, 6.211, 1.037], [6.003, 10.354, 10.007], [3.95, 1.345, 9.819], [4.573, 5.519, 3.513], [8.839, 10.682, 3.598], [2.059, 10.636, 8.266], [4.185, 4.717, 5.913], [2.714, 9.797, 5.711]], "Ti": [[5.103, 1.536, 3.311], [9.55, 6.696, 2.612], [8.354, 2.005, 9.715], [2.296, 0.573, 4.884], [9.078, 9.035, 7.1], [10.075, 6.48, 6.052], [9.843, 5.041, 10.574], [8.887, 4.441, 4.428], [6.677, 7.619, 6.884], [1.487, 8.247, 5.45], [7.337, 4.035, 1.527], [0.7, 7.383, 8.932], [8.628, 9.548, 1.129], [4.045, 4.717, 1.671], [5.807, 4.611, 4.678], [7.232, 9.606, 3.825], [3.482, 3.255, 6.868], [6.565, 0.898, 0.862], [4.864, 7.496, 4.681], [1.833, 4.266, 9.981], [0.439, 3.945, 7.29], [3.16, 7.571, 10.597]], "Zr": [[0.183, 0.383, 8.127], [2.562, 5.292, 4.585]]}}, "structure_relaxed_by_dft": {"cubic_cell_side_angstrom": 10.818, "positions_angstrom": {"Ga": [[0.529, 3.757, 2.238], [5.519, 1.061, 8.88], [0.194, 1.093, 0.656], [4.959, 9.283, 1.742]], "Nb": [[3.466, 9.526, 7.586], [7.158, 2.695, 7.029], [3.216, 1.722, 0.62], [6.363, 8.543, 9.737], [1.277, 9.13, 1.753], [9.517, 1.026, 4.855]], "O": [[10.159, 1.201, 9.725], [5.296, 7.981, 0.401], [6.877, 9.959, 1.751], [6.182, 6.995, 8.539], [8.512, 8.322, 2.583], [10.801, 4.13, 9.161], [10.644, 2.125, 2.078], [9.32, 2.734, 4.198], [1.48, 2.41, 10.737], [6.112, 0.188, 4.042], [3.115, 7.28, 4.663], [4.011, 8.491, 9.105], [0.901, 6.492, 4.892], [10.354, 9.137, 8.425], [2.174, 6.202, 9.547], [6.777, 2.229, 2.145], [7.263, 4.586, 3.331], [0.372, 6.08, 7.503], [1.92, 8.077, 7.226], [10.178, 4.866, 3.128], [8.312, 0.571, 0.372], [10.153, 6.683, 9.78], [7.359, 9.121, 7.947], [3.151, 8.732, 1.511], [7.327, 4.212, 5.84], [6.445, 2.155, 10.316], [8.607, 7.118, 7.032], [0.065, 2.204, 7.167], [5.531, 8.546, 3.381], [0.2, 7.506, 1.935], [2.334, 3.682, 8.289], [0.547, 4.823, 0.653], [1.34, 9.273, 3.581], [7.826, 1.518, 5.805], [2.217, 4.299, 2.83], [3.378, 3.817, 0.048], [4.781, 10.768, 7.581], [8.985, 6.432, 4.432], [8.67, 5.731, 1.214], [6.182, 6.442, 5.394], [8.339, 3.381, 8.309], [10.439, 10.087, 1.122], [9.912, 4.576, 6.041], [4.96, 8.384, 6.409], [8.065, 8.494, 10.568], [10.489, 8.42, 5.83], [5.284, 2.709, 7.614], [3.033, 1.726, 6.213], [7.421, 1.113, 8.345], [7.556, 8.902, 5.423], [4.764, 0.355, 1.488], [1.774, 4.01, 5.91], [5.842, 4.732, 1.019], [8.595, 3.525, 0.106], [3.395, 0.933, 3.585], [5.381, 2.839, 4.59], [4.208, 2.723, 1.984], [9.627, 10.774, 6.604], [1.92, 0.252, 1.087], [0.583, 0.878, 4.768], [1.537, 8.404, 10.454], [3.381, 6.199, 1.027], [5.992, 10.359, 10.006], [3.919, 1.319, 9.854], [4.548, 5.39, 3.466], [8.826, 10.715, 3.6], [2.057, 10.644, 8.229], [4.181, 4.717, 5.905], [2.775, 9.778, 5.659]], "Ti": [[5.148, 1.538, 3.341], [9.516, 6.699, 2.581], [8.356, 2.029, 9.685], [2.369, 0.612, 4.953], [9.081, 9.056, 7.126], [10.094, 6.514, 6.034], [9.82, 5.078, 10.532], [8.865, 4.471, 4.46], [6.728, 7.573, 6.925], [1.497, 8.255, 5.373], [7.348, 4.036, 1.516], [0.789, 7.358, 8.886], [8.608, 9.545, 1.116], [4.06, 4.685, 1.659], [5.796, 4.61, 4.672], [7.27, 9.578, 3.821], [3.492, 3.298, 6.911], [6.567, 0.914, 0.852], [4.876, 7.587, 4.772], [1.795, 4.221, 10.018], [0.425, 3.962, 7.28], [3.192, 7.559, 10.625]], "Zr": [[0.181, 0.405, 8.105], [2.555, 5.257, 4.556]]}}, "run_times": ["melt and quench on the learned potential PET-MAD-S 1.6 (with VASP's single points, to correct its pressure), 6 runs (97 to 103 atoms): 7,315 to 8,026 s each on 4 vCPUs (AMD EPYC).", "r²SCAN+rVV10 relaxation in VASP, 6 runs (97 to 103 atoms): 675 to 5,627 s each on 16 vCPUs (AMD EPYC).", "r²SCAN response to a field in VASP, 4 runs (97 to 103 atoms): 2,006 to 3,313 s each on 16 vCPUs (AMD EPYC).", "r²SCAN+rVV10 force constants in VASP, 4 runs (97 to 103 atoms): 1,506 to 2,871 s each on 16 vCPUs (AMD EPYC).", "r²SCAN+rVV10 elastic constants in VASP, 6 runs (97 to 103 atoms): 2,056 to 5,303 s each on 16 vCPUs (AMD EPYC, Intel Xeon).", "HSE06 levels in VASP, 4 runs (97 to 103 atoms): 204 to 342 s each on 16 vCPUs (AMD EPYC).", "r²SCAN optical spectrum in VASP, 4 runs (97 to 103 atoms): 689 to 1,180 s each on 16 vCPUs (AMD EPYC)."]}